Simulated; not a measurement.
{"formula": "C12H8CdN8S2", "space_group": "P-1", "property": "band gap under pressure", "method": {"name": "r²SCAN+rVV10, from cells of slightly less and more volume with the shape and atoms relaxed, at 0 K", "program": "dft", "known_error": "In our tests of r²SCAN on nine mostly stiff crystals without moments, the gap's dE/d ln V was on average 1.0 eV from the measured one and its dE/dP 7 meV per GPa, though a soft crystal's error per GPa can be many times that."}, "notes": ["Its molecules, chains or layers are only weakly bound to one another, so the modulus, and any slope per GPa, is rough.", "The remaining notes are on the crystal's structure and ground state.", "The gap in r²SCAN+rVV10 is typically 20 to 30% too narrow, by our tests."], "caution": "Some of these results are doubtful; see the notes after them.", "values": {"gap_slope_with_pressure_meV_per_GPa": -57.5, "gap_slope_with_log_volume_eV": 0.81, "least_direct_gap_slope_with_log_volume_eV": 0.92, "hydrostatic_bulk_modulus_GPa": 14.0}, "structure": {"cell": {"a": 5.491, "b": 7.176, "c": 9.363, "alpha": 94.81, "beta": 102.77, "gamma": 94.49}, "sites": [["Cd", "1a", 0, 0, 0], ["C", "2i", 0.0624, 0.796, 0.4357], ["C", "2i", 0.252, 0.1771, 0.7438], ["C", "2i", 0.3076, 0.3817, 0.4044], ["C", "2i", 0.3489, 0.3765, 0.5558], ["C", "2i", 0.4376, 0.7729, 0.9123], ["C", "2i", 0.459, 0.5065, 0.3486], ["N", "2i", 0.0513, 0.088, 0.7701], ["N", "2i", 0.1499, 0.8949, 0.3439], ["N", "2i", 0.1899, 0.2541, 0.6148], ["N", "2i", 0.3837, 0.1413, 0.107], ["H", "2i", 0.1716, 0.7556, 0.5371], ["H", "2i", 0.1632, 0.2872, 0.3294], ["H", "2i", 0.4407, 0.1859, 0.81], ["H", "2i", 0.4276, 0.5108, 0.2307], ["S", "2i", 0.1883, 0.6554, 0.9389]], "relaxed_in": "r²SCAN+rVV10", "starting_structure": "a measured one from the Crystallography Open Database"}, "ground_state": {"method": "r²SCAN+rVV10", "program": "dft", "energy_above_hull_meV_per_atom": 263, "band_gap_eV": 3.43, "magnetic_order": "none"}, "notes_on_the_results": {"notes": ["With 2% less and more volume (steps of 0.02 in ln V), and the shape and atoms relaxed, the pressure changes by +0.30 and −0.26 GPa, which is a bulk modulus of 14.0 GPa. Each 1% of volume changes a by 0.35%, b by 0.41% and c by 0.16%, and the angles too.", "The r²SCAN+rVV10 gap changes by −17 meV when squeezed and by +15 meV when stretched, so dE/d ln V is 0.81 eV and dE/dP is −57.5 meV per GPa.", "The least direct gap changes by −20 meV when squeezed and by +17 meV when stretched, so its dE/d ln V is 0.92 eV and its dE/dP is −65.5 meV per GPa.", "A slope of under 1 eV in the volume is within the method's error, so even its sign is unsure."]}, "run_times": {"this_property": ["r²SCAN+rVV10 relaxation in a fixed cell, 11 runs (31 atoms, 112 k-points): from 17 s (1 step) to 58 s (7 steps) on 16 vCPUs (AMD EPYC), summing to 7.6 min.", "r²SCAN+rVV10 single point with band energies, 3 runs (31 atoms, bands at 69 k-points): from 13 s (30 k-points) to 14 s (32 k-points) on 16 vCPUs (AMD EPYC), summing to 40 s.", "Together these used 2.2 vCPU-hours."]}}